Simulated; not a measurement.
{"material": "amorphous Zn₅₇Sn₄₃ oxide", "family": "amorphous oxide semiconductors", "design": {"base": "Sn", "second": "Zn", "second_percent": 57, "third": null, "third_percent": 0, "fourth": null, "fourth_percent": 0}, "nominal_atomic_percent": {"O": 58.85, "Sn": 17.7, "Zn": 23.46}, "method": "The learned potential PET-MAD-S 1.6 cooled 6 melts of about 102 atoms (starting temperature 2900 to 3500 K) at 64 to 78 K/ps, with its pressure corrected to DFT's, to 45% of their starting temperature, and then to 300 K in a few ps. r²SCAN+rVV10 then relaxed each glass's atoms and volume at 0 K. Springs kept the hot anions from pairing. So fast a quench leaves more disorder than a real glass has, and the composition may really crystallise or unmix. VASP then calculated the cells in r²SCAN+rVV10 at one k-point, without spin. A cell counts as relaxed if no force is over 0.15 eV/Å. A learned potential proposes how the ions follow a strain or a field, and directions in which it slides are pinned. That can leave one cell's modulus a fifth too high. The moduli are Voigt's averages, an upper bound. Neighbours are counted within 1.32 times the cation's usual distance to its three nearest anions, and their means are over the cations. The mean bond length averages each kind of bond's median. The formation energy is from the elements' crystals and molecules, whose runs had their own cutoff and k-meshes, with no correction. The electrons' responses are plain r²SCAN's. ε∞ is from our DFT code, by perturbation theory on a 3×3×3 mesh, with the cells as VASP had relaxed them. The ions' part of κ is VASP's, with Born charges from a finite field at one k-point. The spectrum is VASP's, of independent electrons on a 3×3×3 mesh, with the empty bands raised by HSE06's shift. Tauc's line is fitted where α is 30,000 to 200,000 per cm, and no gap is given where it ends well below the cells' lowest transitions. The index is at 633 nm, from our DFT code's ε∞, with that spectrum's dispersion.", "check_against_measurements": {"summary": "Against measurements on dense films and bulk glasses of oxides and oxynitrides, this method's mean error, and its root-mean-square error in a change, were: density 1% low and 5% (45 cases); Young's modulus 18% low and 21% (29 cases); index 1% high and 3% (34 cases); dielectric constant κ 3% low and 37% (76 cases); Tauc gap 13% low and 23% (31 cases, and 1 with no value). Over amorphous materials of all sorts, they were 1% high and 2% for 50 bond lengths, and 1% high and 13% for 53 coordination numbers. No formation energy or thermal conductivity was compared. Those cases had ε∞ from VASP's finite field at one k-point, so the index and κ with our DFT code's ε∞ haven't been compared with measurements.", "properties": {"density": {"bar": "met", "least_change_taken_as_resolved": "12%"}, "Young's modulus": {"bar": "missed, with an error in a change of 21% (23% among films), against a bar of 11% and 64% for predicting no change", "least_change_taken_as_resolved": "26%"}, "refractive index": {"bar": "missed, with an error in a change of 4.1% among films, against a bar of 3.5% and 19% for predicting no change", "least_change_taken_as_resolved": "7%"}, "dielectric constant κ": {"bar": "missed, with an error in a change of 37% (45% among films), against a bar of 15% and 90% for predicting no change", "least_change_taken_as_resolved": "57%"}, "mean bond length": {"bar": "missed, with an error in a change of 2.7% among films, against a bar of 2% and 22% for predicting no change", "least_change_taken_as_resolved": "4%"}, "mean coordination number": {"bar": "missed, with an error in a change of 13% (15% among films), against a bar of 10% and 69% for predicting no change", "least_change_taken_as_resolved": "17%"}}}, "density_g_per_cm3": {"mean": 6.214, "standard_error": 0.028, "cells": 6}, "youngs_modulus_gpa": {"mean": 115.393, "standard_error": 1.793, "cells": 6}, "refractive_index": {"mean": 2.131, "standard_error": 0.013, "cells": 4}, "static_dielectric_constant": {"mean": 15.183, "standard_error": 0.771, "cells": 4}, "mean_coordination": {"mean": 5.012, "standard_error": 0.019, "cells": 6}, "mean_bond_length_angstrom": {"mean": 2.034, "standard_error": 0.003, "cells": 6}, "formation_energy_ev_per_atom": {"mean": -1.681, "standard_error": 0.005, "cells": 6}, "reuss_lower_bound_on_youngs_modulus_gpa": 106.292, "neighbours": {"O": {"Sn": {"number": 1.749, "median_distance_angstrom": 2.069}, "Zn": {"number": 1.755, "median_distance_angstrom": 1.998}}, "Sn": {"O": {"number": 5.815, "median_distance_angstrom": 2.069}}, "Zn": {"O": {"number": 4.406, "median_distance_angstrom": 1.998}}}, "notes_on_the_results": {"remarks": ["HSE06's highest filled and lowest empty levels at Γ, which may be a defect's, lie 2.19, 2.34, 2.31, 2.23 eV apart in the cells. It puts the six levels on each side of the gap 1.21 eV further apart, on average, than r²SCAN does.", "No Tauc gap is given, since the fitted line ends below the cells' lowest transitions.", "The cells' own indices are 2.146, 2.149, 2.135, 2.092, and those cells' mean density is 6.228 g/cm³."]}, "run_times": ["melt and quench on the learned potential PET-MAD-S 1.6 (100 atoms): 2,194 s on 16 vCPUs (Intel Xeon).", "r²SCAN response to a field in our DFT code, 4 runs (100 to 102 atoms): 27 to 34 s each on one H100."]}